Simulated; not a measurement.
{"formula": "AgPtO2", "space_group": "P2/m", "property": "lattice thermal conductivity", "of": {"temperature_K": 300}, "method": {"name": "the phonons' Boltzmann equation with three-phonon, four-phonon and isotope scattering, and wave-like tunnelling between branches, on forces from r²SCAN", "program": "The DFT code, phono3py 4.13 and FourPhonon 1.3, with our own scripts for the force constants", "known_error": "In our test of r²SCAN near 300 K on 44 crystals that are bonded in three dimensions, it lay typically 13% above single crystals' measured values and 50% above polycrystals', and one in ten was off by a factor of 2."}, "notes": ["The crystal is taken as perfectly ordered, and any mixing of its elements on one kind of site, as in a solid solution, would usually lower the conductivity, and greatly if their masses differ widely.", "The conductivity is a mean over directions, for the perfect lattice as it is at 0 K, whether or not that survives to this temperature.", "The force constants were fitted to the forces in 178 randomly displaced supercells, with Born charges found by perturbation theory with r²SCAN.", "The strongest bonds set the cubic forces' share, which says little of a loosely held atom.", "The carriers' medians are weighted by the heat that each mode carries, and that of the free path needn't be the product of the other two. These medians follow whichever modes still carry the heat, so more scattering can raise them.", "The carriers' speed along a direction is only its part that way, and the figures that name no direction are of the mean.", "Branches are counted from the lowest at each wavevector.", "The phonons' mesh has 1,377 wavevectors, and a listed mode's share of the heat is that of all its equivalent wavevectors together. The modes nearest Γ also stand for the longer waves that the mesh misses, so their shares, and those of the lowest frequencies, depend on the mesh. The four-phonon rates are sampled at random, so the lifetime and share of a mode that is scattered mostly that way can be far off.", "Tunnelling between branches is in the conductivity, and is left out of the shares of the heat and of the medians.", "The grains' walls are taken to scatter every phonon. The values by axis within one grain include tunnelling.", "An element's sites are numbered in the order in which the structure lists them.", "Wavevectors q are in the reciprocal axes of the conventional cell.", "The values leave out spin–orbit coupling.", "The remaining notes are on the crystal's structure and ground state.", "r²SCAN puts Cu's and Ag's filled d levels too high, so such a compound's gap is typically 0.8 to 1.5 eV too narrow, and can close."], "caution": "The crystal's structure or ground state is in some doubt; see the notes after the results.", "values": {"conductivity_W_per_m_K": 9.5, "conductivity_by_axis_W_per_m_K": {"a": 3.7, "b": 18, "c": 7.1}, "principal_conductivities_W_per_m_K": [3.0, 7.1, 18], "isotopically_pure_conductivity_W_per_m_K": 9.6, "conductivity_in_100_nm_grains_W_per_m_K": 7.5, "conductivity_by_axis_within_one_100_nm_grain_W_per_m_K": {"a": 2.9, "b": 15, "c": 5.2}, "frequency_below_which_heat_is_carried_in_100_nm_grains_cm-1": {"50%": 152, "90%": 294}, "percent_of_heat_by_the_lowest_three_branches_in_100_nm_grains": 9, "lattice_thermal_diffusivity_mm2_per_s": 3.9, "isochoric_heat_capacity_MJ_per_m3_K": 2.41, "heat_carriers": {"median_free_path_nm": 19, "median_speed_km_per_s": 2.5, "median_lifetime_ps": 7.4, "percent_of_heat_capacity_that_carries_half_the_heat": 5.9}, "heat_carriers_along_the_best_direction": {"median_speed_km_per_s": 2.6, "median_lifetime_ps": 7.8, "percent_of_heat_capacity_that_carries_half_the_heat": 3.8}, "heat_carriers_along_the_worst_direction": {"median_speed_km_per_s": 1.2, "median_lifetime_ps": 5.4, "percent_of_heat_capacity_that_carries_half_the_heat": 2.3}, "frequency_below_which_heat_is_carried_cm-1": {"50%": 148, "90%": 259}, "percent_of_heat_by_frequency_cm-1": {"0 to 50": 15, "50 to 100": 10, "100 to 150": 27, "150 to 200": 24, "200 to 250": 13, "250 to 300": 3, "300 to 350": 2, "350 to 400": 2, "over 400": 3}, "percent_of_heat_by_branch": {"1": 6, "2": 7, "3": 2, "4": 1, "5": 1, "6": 6, "7 to 24": 77}, "modes_that_carry_the_most_heat": [{"branch": 2, "at": "q = (0, 0, 1/9)", "equivalent_wavevectors": 2, "frequency_cm-1": 14, "speed_km_per_s": 2.2, "lifetime_ps": 440, "percent_of_heat": 2.3}, {"branch": 1, "at": "q = (1/9, 0, −1/9)", "equivalent_wavevectors": 2, "frequency_cm-1": 14, "speed_km_per_s": 2.2, "lifetime_ps": 220, "percent_of_heat": 1.2}, {"branch": 2, "at": "q = (0, 1/17, 0)", "equivalent_wavevectors": 2, "frequency_cm-1": 15, "speed_km_per_s": 2.3, "lifetime_ps": 110, "percent_of_heat": 0.7}, {"branch": 1, "at": "q = (1/9, 0, 0)", "equivalent_wavevectors": 2, "frequency_cm-1": 8, "speed_km_per_s": 1.1, "lifetime_ps": 440, "percent_of_heat": 0.6}, {"branch": 1, "at": "q = (0, 1/17, 1/9)", "equivalent_wavevectors": 4, "frequency_cm-1": 14, "speed_km_per_s": 2.0, "lifetime_ps": 79, "percent_of_heat": 0.6}, {"branch": 1, "at": "q = (0, 1/17, 0)", "equivalent_wavevectors": 2, "frequency_cm-1": 6, "speed_km_per_s": 1.1, "lifetime_ps": 380, "percent_of_heat": 0.6}, {"branch": 1, "at": "q = (1/9, 0, 1/9)", "equivalent_wavevectors": 2, "frequency_cm-1": 17, "speed_km_per_s": 1.8, "lifetime_ps": 170, "percent_of_heat": 0.5}, {"branch": 1, "at": "q = (0, 0, 1/9)", "equivalent_wavevectors": 2, "frequency_cm-1": 12, "speed_km_per_s": 1.9, "lifetime_ps": 110, "percent_of_heat": 0.5}], "heat_capacity_weighted_anharmonic_linewidth_percent_of_frequency": 3.9, "that_linewidth_without_four_phonon_scattering_percent": 1.3, "cubic_forces_at_classical_thermal_displacements_percent_of_harmonic": 14, "four_phonon_percent_of_heat_carrying_phonons_scattering": 19, "tunnelling_percent_of_conductivity": 1}, "structure": {"cell": {"a": 6.244, "b": 3.091, "c": 6.358, "beta": 117.71}, "sites": [["Ag", "1a", 0, 0, 0], ["Ag", "1c", 0, 0, 0.5], ["Pt", "1d", 0.5, 0, 0], ["Pt", "1h", 0.5, 0.5, 0.5], ["O", "2m", 0.2666, 0, 0.3667], ["O", "2n", 0.4119, 0.5, 0.769]], "relaxed_in": "r²SCAN", "starting_structure": "a calculated one from the Materials Project"}, "ground_state": {"method": "r²SCAN", "program": "dft", "energy_above_hull_meV_per_atom": 23, "magnetic_order": "none"}, "notes_on_the_results": {"notes": ["The direction of the lowest principal value lies 3° from the normal to b and c.", "The conductivity would be 41% higher without four-phonon scattering, and 2% lower in the relaxation-time approximation. The rise without four-phonon scattering is more than those collisions' share suggests, partly since it rests on modes with little other scattering, which are sampled coarsely.", "Our own correction for the longest sound waves, which phono3py's mesh samples poorly, gives 4% of the conductivity.", "By the fitted force constants, the lowest optical mode at Γ is 40 cm⁻¹, with 82% of its kinetic energy on Ag (50% on Ag1 and 32% on Ag2) and 16% on Pt; and the lowest mode of the waves that double the cell, at q = (1/2, 0, 0), is 25 cm⁻¹, moving the atoms mostly along b, with 87% of its kinetic energy on Pt (46% on Pt1 and 41% on Pt2) and 13% on O. Under 40 cm⁻¹ the fit can be off by tens of cm⁻¹, and can hide a weak instability. A mode can be low because its atoms are heavy, so these shares needn't show which atom is held most loosely.", "A separate calculation of its harmonic spectrum, by frozen waves, found no imaginary mode at its own wavevectors.", "The remaining notes are on the crystal's structure and ground state.", "Learned potentials relaxed some other structures of this formula and put them higher, and DFT didn't calculate them, so one may still be lower."]}, "run_times": {"this_property": ["Drawing of randomly displaced supercells: 2 s on 4 vCPUs (AMD EPYC).", "r²SCAN single point, 156 runs: from 14 s (24 atoms, 18 k-points) to 60 s (40 atoms, 12 k-points) on 4 vCPUs (Intel Xeon), summing to 87 min.", "r²SCAN single point, 26 runs: from 5 s (24 atoms, 48 k-points) to 28 s (40 atoms, 24 k-points) on 16 vCPUs, summing to 5.9 min.", "r²SCAN DFPT permittivity and Born charges with their ground state (8 atoms, 200 k-points, further k-points of its own for the field's response): 45 s on 4 vCPUs (AMD EPYC 9R45).", "phono3py and FourPhonon, phonon Boltzmann transport with three-phonon scattering and randomly sampled four-phonon processes, after a fit of force constants to given forces (8 atoms, 1,377 three-phonon q-points): 7.9 min on 16 vCPUs (AMD EPYC).", "Together these used 9.5 vCPU-hours."]}}